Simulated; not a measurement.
{"formula": "Ba2ZnPuS5", "space_group": "Cmc2_1", "property": "magnetic ground state among collinear orders", "method": {"name": "r²SCAN+rVV10", "program": "dft", "known_error": "On compounds of Ce, Yb and the actinides in our tests, it told rightly whether a magnet has a net moment or is an antiferromagnet in 29 of 41, and gave moments to 30 of 43 that have no magnetic order."}, "notes": ["The moments are spins alone, and a site's is that within a sphere whose radius is about 0.4 of its atom's shortest bond.", "A label such as S1 counts that element's sites, in the structure's order.", "The values with spin–orbit coupling rest on a further run, with no atom moved and the spins started along c. All the others leave it out. A small change in an actinide's spin doesn't show that the coupling matters little.", "A partly filled 5f shell has several states in r²SCAN, and a calculation can end in one that is up to 0.1 eV per atom above the lowest, with another gap and another ranking of the magnetic orders.", "The moments on plutonium are the spins alone, without the orbital moment, which opposes the spin and is usually as large or larger. The real moments on plutonium, and their order, may be quite different, or they may vanish. With five 5f electrons plutonium's real moment is about 1 μB at most, and with six it is zero, so a larger spin here doesn't mean a larger real moment.", "The fillings of the 5f orbitals in these states weren't compared, so some of the difference between them may not be a coupling of the spins.", "r²SCAN puts the filled 5f levels of plutonium too high and the empty ones too low, so the real gap may be much wider than r²SCAN's.", "With spin–orbit coupling a gap in r²SCAN+rVV10 is usually too narrow, so it needn't be nearer the real one than the gap without."], "caution": "Some of these results are doubtful; see the notes after them.", "values": {"magnetic_order": "ferromagnetic", "kind_of_order_is_decided_in_this_method": true, "net_moment_μB_per_formula_unit": 4.0, "magnetisation_T": 0.2, "site_moments_μB": {"Pu": 4.01, "S1": -0.06, "S2": -0.07, "S3": -0.06, "S4": -0.08}, "with_spin_orbit": {"sizes_of_spin_moments_μB": {"Pu": 3.8}, "net_spin_moment_μB_per_formula_unit": 3.86}, "without_it_on_the_same_k_points": {"sizes_of_spin_moments_μB": {"Pu": 4.01}, "net_spin_moment_μB_per_formula_unit": 4.0}, "list_of_orders": [{"order": "spins opposed in none of the Pu–Pu pairs at 4.12 Å, all at 6.91 Å and all at 9.10 Å", "energy_meV_per_magnetic_atom": -0.4}, {"order": "spins opposed in none of the Pu–Pu pairs at 4.12 Å, half at 6.91 Å and all at 9.10 Å", "energy_meV_per_magnetic_atom": -0.3}, {"order": "spins opposed in none of the Pu–Pu pairs at 4.12 Å, none at 6.91 Å and all at 9.10 Å", "energy_meV_per_magnetic_atom": -0.2}, {"order": "spins opposed in none of the Pu–Pu pairs at 4.12 Å, all at 6.91 Å and none at 9.10 Å", "energy_meV_per_magnetic_atom": -0.1}, {"order": "parallel spins", "energy_meV_per_magnetic_atom": 0}, {"order": "spins opposed in all of the Pu–Pu pairs at 4.12 Å, half at 6.91 Å and half at 9.10 Å", "energy_meV_per_magnetic_atom": 5.0}]}, "structure": {"cell": {"a": 4.121, "b": 17.729, "c": 12.725}, "sites": [["Ba", "4a", 0, 0.1123, 0], ["Ba", "4a", 0, 0.1245, 0.3664], ["Zn", "4a", 0, 0.4444, 0.2545], ["Pu", "4a", 0, 0.2008, 0.6692], ["S", "4a", 0, 0.0482, 0.6584], ["S", "4a", 0, 0.2936, 0.031], ["S", "4a", 0, 0.3103, 0.311], ["S", "4a", 0, 0.3477, 0.6807], ["S", "4a", 0, 0.5016, 0.4128]], "relaxed_in": "r²SCAN+rVV10", "starting_structure": "a calculated one from the Alexandria database"}, "ground_state": {"method": "r²SCAN+rVV10", "program": "dft", "energy_above_hull_meV_per_atom": 5}, "notes_on_the_results": {"notes": ["By their coarse meshes of k-points, the list's energies can be several meV off.", "This is the lowest state found from seven collinear starts. The list's distances and energies, per Pu, are from rougher runs with fewer k-points, on the structure relaxed from parallel spins. With the two compared states relaxed and with the full k-points, the best other state lies 38 meV per Pu higher. The list leaves out further states, from −0.1 up."]}}